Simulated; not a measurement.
{"formula": "Zr2RuPtSb2", "space_group": "I-42d", "property": "orbital make-up of the electronic states", "method": {"name": "r²SCAN, with Löwdin's projections of the states", "program": "our DFT code", "known_error": "In our tests on 61 crystals, our DFT code and VASP agreed within 0.05 eV on a centre and 1 point on a share nine times in ten, but another choice of orbitals often changes a share by 10 to 60% of itself, and typically moves a centre by 0.1 eV, or by 0.3 for an early metal's d and 0.7 for a metal's p."}, "notes": ["Our DFT code projects the states on free atoms' orbitals, made orthogonal by Löwdin's method, and our own script averages over energy, so counts and shares are approximate.", "A shell's centre is the mean energy of the middle 80% of its filled states, over all its element's atoms, and its marks are the means around their 10% and 90% points. Its count includes its share of the bonds, so a formally empty shell has one too.", "Energies are from the valence-band top, and states are counted down to −12 eV, or −17 for Zr 4d, Sb 5s and Sb 5p. A shell may have gaps between its marks, so its centre is a mean and needn't be a level. Weight in a distant band can pull a mark far out, and the centre too.", "The shares of the highest filled and the lowest empty state are means over any states that are degenerate with them. Those within 0.3 eV can differ, since a flatter band nearby can outweigh that state.", "The rest of the states lies in shells that aren't named, such as most elements' outer s, or in no orbital, as between the atoms. Most metals' empty p shells aren't projected on, so their neighbours' counts and shares take in part of that weight.", "These states are calculated without spin–orbit coupling, which would split Pt 5d and Sb 5p.", "The remaining notes are on the crystal's structure and ground state.", "The gap in r²SCAN is typically 20 to 30% too narrow, by our tests."], "values": {"filled_shells": {"Zr 4d": {"electrons_per_atom": 3.0, "centre_eV": -2.05, "lower_mark_eV": -5.8, "upper_mark_eV": -0.3}, "Ru 4d": {"electrons_per_atom": 7.6, "centre_eV": -1.84, "lower_mark_eV": -3.8, "upper_mark_eV": -0.5}, "Pt 5d": {"electrons_per_atom": 8.9, "centre_eV": -3.95, "lower_mark_eV": -5.1, "upper_mark_eV": -2.3}, "Sb 5s": {"electrons_per_atom": 1.5, "centre_eV": -9.91, "lower_mark_eV": -10.5, "upper_mark_eV": -5.9}, "Sb 5p": {"electrons_per_atom": 3.6, "centre_eV": -3.3, "lower_mark_eV": -5.4, "upper_mark_eV": -0.7}}, "shares_within_0.3_eV_of_the_valence_band_top_percent": {"Zr 4d": 48, "Ru 4d": 28, "Sb 5p": 15, "Pt 5d": 2, "the rest": 7}, "shares_within_0.3_eV_of_the_conduction_band_bottom_percent": {"Zr 4d": 58, "Ru 4d": 13, "Sb 5p": 13, "Pt 5d": 12, "Sb 5s": 1, "the rest": 4}, "shares_of_the_highest_filled_state_percent": {"Zr 4d": 85, "Sb 5p": 7, "Ru 4d": 1, "the rest": 7}, "shares_of_the_lowest_empty_state_percent": {"Zr 4d": 53, "Pt 5d": 17, "Sb 5p": 13, "Ru 4d": 13, "Sb 5s": 1, "the rest": 4}}, "structure": {"cell": {"a": 6.347, "c": 12.655}, "sites": [["Zr", "8d", 0.2464, 0.25, 0.125], ["Ru", "4a", 0, 0, 0], ["Pt", "4b", 0, 0, 0.5], ["Sb", "8d", 0.7597, 0.25, 0.125]], "relaxed_in": "r²SCAN", "starting_structure": "a calculated one from the Open Quantum Materials Database"}, "ground_state": {"method": "r²SCAN", "program": "our DFT code", "energy_above_hull_meV_per_atom": 0, "magnetic_order": "none"}, "run_times": {"this_property": ["Our DFT code, r²SCAN single point with density of states (12 atoms, 5×5×5 k-mesh, 10×10×10 k-mesh for the density of states): 36 s on 16 vCPUs (AMD EPYC)."]}}